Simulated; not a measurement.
{"formula": "CaRh3Sb2", "space_group": "C2/m", "property": "electric field gradients and quadrupole couplings", "method": {"name": "r²SCAN", "program": "dft", "known_error": "In our tests on 74 crystals, 83 quadrupole couplings of various elements lay typically 10% from the measured ones, and within 25% four times in five, though small ones can be far off."}, "notes": ["The gradients are for atoms at rest. Vzz is the tensor's principal value of largest size. A coupling is the size of eQVzz/h, for the isotope's tabulated quadrupole moment Q (Stone, IAEA, INDC(NDS)-0833, 2021). A site's number counts its element's sites in the structure's order.", "Spin–orbit coupling is left out, which can move the gradients at and beside Sb. In our tests it moved some heavy elements' by next to nothing, and Bi's in Bi₂Se₃ by over half."], "structure": {"cell": {"a": 17.175, "b": 4.175, "c": 10.211, "beta": 107.17}, "sites": [["Ca", "2a", 0, 0, 0], ["Ca", "4i", 0.165, 0, 0.7098], ["Rh", "2d", 0, 0.5, 0.5], ["Rh", "4i", 0.0416, 0, 0.3305], ["Rh", "4i", 0.2132, 0, 0.3931], ["Rh", "4i", 0.3177, 0, 0.037], ["Rh", "4i", 0.3818, 0, 0.7971], ["Sb", "4i", 0.1901, 0, 0.1259], ["Sb", "4i", 0.3603, 0, 0.5397], ["Sb", "4i", 0.4604, 0, 0.2187]], "relaxed_in": "r²SCAN", "starting_structure": "a calculated one from the Alexandria database"}, "values": {"sites": {"Ca1": {"Vzz_1e21_V_per_m2": -3.17, "asymmetry": 0.63, "isotope": "43Ca", "quadrupole_coupling_size_MHz": 3.13, "highest_NQR_line_MHz": 0.642}, "Ca2": {"Vzz_1e21_V_per_m2": -0.43, "asymmetry": 0.49, "isotope": "43Ca", "quadrupole_coupling_size_MHz": 0.426, "highest_NQR_line_MHz": 0.089}, "Rh1": {"Vzz_1e21_V_per_m2": -2.47, "asymmetry": 0.62}, "Rh2": {"Vzz_1e21_V_per_m2": -3.82, "asymmetry": 0.01}, "Rh3": {"Vzz_1e21_V_per_m2": -1.84, "asymmetry": 0.78}, "Rh4": {"Vzz_1e21_V_per_m2": -3.07, "asymmetry": 0.19}, "Rh5": {"Vzz_1e21_V_per_m2": -3.16, "asymmetry": 0.75}, "Sb1": {"Vzz_1e21_V_per_m2": 7.56, "asymmetry": 0.47, "Vzz_axis": "at 83° to its shortest bond (to Rh)", "isotope": "121Sb", "quadrupole_coupling_size_MHz": 99.2, "highest_NQR_line_MHz": 28.6}, "Sb2": {"Vzz_1e21_V_per_m2": 6.75, "asymmetry": 0.55, "Vzz_axis": "along b", "isotope": "121Sb", "quadrupole_coupling_size_MHz": 88.7, "highest_NQR_line_MHz": 25.3}, "Sb3": {"Vzz_1e21_V_per_m2": 7.19, "asymmetry": 0.09, "Vzz_axis": "at 83° to its shortest bond (to Rh)", "isotope": "121Sb", "quadrupole_coupling_size_MHz": 94.4, "highest_NQR_line_MHz": 28.3}}}, "ground_state": {"method": "r²SCAN", "program": "dft", "energy_above_hull_meV_per_atom": 26, "magnetic_order": "none"}, "notes_on_the_results": {"notes": ["By Löwdin's projections, Sb1's p orbital along the axis of Vzz holds 1.14 electrons, and the two across it 1.16 each on average; Sb2's p orbital along the axis of Vzz holds 1.13 electrons, and the two across it 1.12 each on average; Sb3's p orbital along the axis of Vzz holds 1.17 electrons, and the two across it 1.14 each on average. These counts move charge from anions to cations, so they compare only between sites with like neighbours, and to about 0.03 electron. In our tests an imbalance of under 0.2 electron followed the gradient poorly.", "At Ca1, Ca2, Rh1, Rh2, Rh3, Rh4 and Rh5, a coarser mesh of k-points may change the gradient by up to a quarter, or by 0.04 × 10²¹ V/m² where it is small."]}, "run_times": {"this_property": ["r²SCAN single point with electric field gradients, 2 runs (18 atoms): 34 s (288 k-points) and 55 s (540 k-points) on 16 vCPUs.", "r²SCAN single point (18 atoms, 288 k-points): 34 s on 16 vCPUs (AMD EPYC).", "Together these used 33 vCPU-minutes."]}}